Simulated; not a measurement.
{"formula": "Nd2US5", "space_group": "Pnma", "property": "effective masses", "method": {"name": "r²SCAN without spin–orbit coupling or phonons, as the bare bands' conductivity masses, averaged over each edge's carriers at 300 K", "program": "Our DFT code and BoltzTraP2 26.3.1", "known_error": "We have no test on magnets or on f bands, whose masses depend strongly on the functional."}, "notes": ["A carrier's mass is the harmonic mean over directions.", "The distance to the next band is the least at one k-point, among the states within 0.1 eV of the edge.", "A density-of-states mass is that of one band with both spins which would hold as many carriers.", "Real 4f levels, which are left out, can lie within the gap, and then take the place of a band edge.", "The moments are held in their order, which a real crystal may have lost at 300 K. Another order, even of nearly the same energy, can halve or double a heavy mass.", "In reality an actinide's 5f bands are much changed by spin–orbit coupling and by correlation, which are left out, so the figures for any edge that is made of them are only a rough guide.", "The remaining notes are on the crystal's structure and ground state.", "Nd is calculated as trivalent, with its 4f electrons held in the core, so their moment and levels are left out. Its PAW file is pslibrary's, regenerated with an added f projector that was set by agreement with VASP.", "A partly filled 5f shell has several states in r²SCAN, and a calculation can end in one that is up to 0.1 eV per atom above the lowest, with another gap and another ranking of the magnetic orders.", "The ground state's moments on uranium are the spins alone, without the orbital moments that spin–orbit coupling brings. The real moments on uranium, and their order, may be quite different, or they may vanish.", "r²SCAN puts the filled 5f levels of uranium too high and the empty ones too low, so the real gap may be much wider than r²SCAN's.", "The ground state's band edges weren't searched for again with spin–orbit coupling, so its gap with that may be too wide. The ground state's two gaps alone don't show whether spin–orbit coupling has inverted the bands.", "With spin–orbit coupling a gap in r²SCAN is usually too narrow, unless the bands are inverted, so it needn't be nearer the real one than the gap without.", "The ground state's values with spin–orbit coupling are our DFT code's without it, plus the changes that VASP finds in r²SCAN, since our DFT code can't add it with our PAW files that hold 4f electrons in the core.", "r²SCAN can choose the wrong magnetic order, or give one to a crystal that really has none."], "caution": "Some of these results are doubtful; see the notes after them.", "structure": {"cell": {"a": 11.917, "b": 8.148, "c": 7.543}, "sites": [["Nd", "8d", 0.177, 0, 0.0215], ["U", "4c", 0.0102, 0.25, 0.5726], ["S", "4c", 0.0009, 0.25, 0.9561], ["S", "4c", 0.1856, 0.25, 0.3297], ["S", "4c", 0.2861, 0.25, 0.8026], ["S", "8d", 0.0959, 0.5411, 0.661]], "relaxed_in": "r²SCAN", "starting_structure": "a calculated one from the Materials Project"}, "values": {"electron_mass_mₑ": 0.83, "electron_masses_by_direction_mₑ": {"along a": 0.76, "along b": 0.76, "along c": 1.0}, "electron_density_of_states_mass_mₑ": 0.48, "effective_density_of_conduction_states_at_300_K_per_cm3": 8.3e+18, "conduction_bottom_at": "Γ", "distance_to_the_next_conduction_band_of_its_spin_eV": 0.14, "distance_to_the_conduction_bottom_of_the_other_spin_eV": 0.33, "hole_mass_mₑ": 3.0, "hole_masses_by_direction_mₑ": {"along b": 1.2, "along c": 6.9, "along a": 26}, "hole_density_of_states_mass_mₑ": 2.4, "effective_density_of_valence_states_at_300_K_per_cm3": 9.6e+19, "valence_top_at": "Γ", "distance_to_the_next_valence_band_of_its_spin_eV": 0.0, "distance_to_the_valence_top_of_the_other_spin_eV": 1.09}, "ground_state": {"method": "r²SCAN", "program": "our DFT code", "energy_above_hull_meV_per_atom": 0, "magnetic_order_without_4f_moments": "ferromagnetic", "kind_of_order_is_decided_in_this_method": false}, "notes_on_the_results": {"notes": ["Spin–orbit coupling, which is left out, takes much of r²SCAN's gap, so the real masses may be far from these, and even several times lighter.", "The gap of these bands, 0.25 eV, is well under HSE06's, 1.54, so their edges may be other states than the real ones, or have other shapes.", "The remaining notes are on the crystal's structure and ground state.", "The magnetic order is undecided, since the lowest states are too close to rank with confidence.", "The gap depends on the order: in r²SCAN and on the same k-points, another state, with opposed spins and no net moment, has a gap that is 0.10 eV wider."]}, "run_times": {"this_property": ["Our DFT code, r²SCAN single point with band energies, 5 runs (32 atoms, 72 k-points, spin-polarised): from 2.5 min (bands at 24 k-points) to 7.5 min (bands at 320 k-points) on 16 vCPUs (AMD EPYC), summing to 24 min.", "BoltzTraP2, band interpolation and Boltzmann transport (32 atoms, 15 bands, 220 irreducible k-points): 4 s on 4 vCPUs (Intel Xeon).", "Together these used 6.3 vCPU-hours."]}}